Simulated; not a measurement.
{"material": "amorphous SiO₂/largely crystalline HfO₂ with an oxide layer of 75% Lu and 25% Nb", "family": "dipole layers between amorphous silica and largely crystalline hafnia", "design": {"dopant": "Lu", "codopant": "Nb", "share": 25}, "added_cations_1e14_per_cm2": {"Lu": 5.44, "Nb": 1.81}, "method": "Learned potentials made this structure. NEP89 quenched the two films, and PET-MAD relaxed them, and then, with every mass set to 25 u, melted the middle of the stack at 5000 K, held it at 3200 K for 4.5 ps, cooled it to 1400 K in 9 ps and then to 100 K, and relaxed it. r²SCAN at 500 eV (PAW, Γ point, dipole correction) then relaxed it for up to 12 steps, towards 0.12 eV/Å. Atoms tagged 0 stayed where the potentials put them, and those tagged 2 moved as one body. The undoped stacks' and crystalline oxides' values were calculated beforehand in the DFT code, with the same PAW files. A threshold shift is the vacuum step of a blank, which is the same stack with a layer of HfO₂, less this stack's.", "check_against_measurements": "This method missed its check: for six elements, differences between mean shifts were 0.32 V off, where 0.25 was allowed and predicting no change gives 0.44. That supports a large change's direction, and not its size. The other quantities are unchecked. No measured shift was compared for Lu. No measured shift was compared for Nb.", "limits": "There is no silicon channel, gate metal or fixed charge, and the layer was put at the interface by hand. The potentials have no explicit long-range electrostatics. PET-MAD's energies favour large dipoles more than r²SCAN's do, so it probably exaggerates differences between layers. The slab's free faces can set its gap. The melt's height is fixed by an assumed volume for each oxide, which the added thickness mostly repeats.", "note": "This is one small glass. Its step scatters from glass to glass by 0.6 to 1.2 V, depending on the layer, so only the mean of many is a prediction. A state's shares are as the DFT code divides it among the atoms, and another division would give other shares.", "zero_of_the_shifts": "The blank only adds HfO₂ to HfO₂, which should shift nothing, yet its vacuum step lies 0.26 ± 0.05 V from that of the stack with no layer, for an unknown cause. So the zero of these shifts is unsure by about that much, and those from the blank were mostly more negative than the measured ones. This layer's mean shift is negative from the blank and positive from the stack with no layer, so the calculation doesn't show which way it moves a threshold.", "threshold_shift_of_all_cells_V": {"mean": -0.088, "standard_error": 0.078, "cells": 126, "mean_from_the_stack_with_no_layer": 0.186}, "r2SCAN": {"vacuum_step_hafnia_less_silica_eV": -0.218, "slab_gap_eV": 2.84, "highest_filled_state_shares": {"O": 0.95, "Si": 0.0, "Hf": 0.04, "Lu": 0.0, "Nb": 0.0}, "lowest_empty_state_shares": {"O": 0.31, "Si": 0.0, "Hf": 0.04, "Lu": 0.01, "Nb": 0.64}, "threshold_shift_V": -1.637, "largest_force_left_eV_per_angstrom": 0.104, "dopants": {"Lu": {"effective_coordination_number": 4.93, "oxygen_bond_angstrom": 2.198, "share_of_its_oxygens_on_Si": 0.37, "share_of_its_oxygens_on_Hf": 0.57}, "Nb": {"effective_coordination_number": 4.58, "oxygen_bond_angstrom": 1.925, "share_of_its_oxygens_on_Si": 0.18, "share_of_its_oxygens_on_Hf": 0.55}}, "Si_O_Si_bridges": 42, "oxygens_on_one_Si": 12, "O_O_bonds": 0}, "structure_from_the_learned_potentials": {"cell_angstrom": [10.5, 10.5, 29.0], "elements": "O O O O O O O O O O Si O O Si O Si O Si Si Si O O Si O Si Si O O O O O O O O O Si Si Si Si O O O O Si Si Si Si O O O O O O Si O Si Si Si O Si Si O O O Si O O O O O O O Hf O O Hf O O O Hf Hf O Hf O Hf Hf Hf Hf O Hf O O Hf O O O Hf Hf Hf O O O O O O O O O O O O Hf Hf O Hf Hf O O O Hf O O Hf O O O O O Hf O O O O O O Hf O O Hf O O O O Hf O O Lu Lu O Nb Nb O Lu Lu O O O O O Lu O O Lu O O O", "tags": "0000001010011001100101110011100000010111111100110101001010111010101111111112112222111122112121221122222111122212112212111111212121221221221122221111111111111111111111", "positions_angstrom": [[5.554, 1.892, 6.106], [6.562, 4.452, 5.598], [10.26, 9.547, 7.544], [0.335, 1.472, 8.662], [4.855, 10.169, 7.471], [3.696, 0.195, 5.13], [10.222, 3.444, 11.27], [0.95, 10.071, 5.217], [1.611, 8.461, 12.131], [6.982, 8.707, 7.572], [5.445, 3.518, 6.401], [4.77, 5.658, 15.041], [4.565, 1.224, 11.383], [2.313, 3.588, 6.034], [0.058, 5.784, 7.809], [3.526, 7.117, 9.35], [8.056, 7.553, 16.458], [0.138, 5.9, 6.195], [1.889, 1.726, 8.266], [5.068, 4.304, 14.088], [4.656, 7.613, 8.376], [2.508, 6.301, 8.404], [8.659, 6.903, 15.039], [8.03, 3.821, 9.656], [2.177, 0.62, 5.59], [10.296, 10.442, 8.872], [8.026, 4.113, 12.455], [2.036, 0.149, 13.306], [8.322, 1.809, 11.557], [8.821, 9.131, 5.513], [3.919, 3.954, 5.943], [5.776, 3.847, 7.99], [0.394, 7.495, 5.845], [2.238, 0.575, 7.199], [6.264, 9.827, 5.33], [5.284, 10.257, 11.272], [7.304, 8.705, 5.958], [2.825, 9.285, 12.925], [1.081, 5.875, 9.043], [7.204, 6.881, 14.309], [8.792, 0.069, 9.579], [6.174, 5.496, 10.018], [2.812, 8.456, 9.879], [3.524, 2.318, 10.799], [7.601, 5.665, 6.041], [6.919, 4.729, 8.794], [8.344, 0.213, 11.172], [4.842, 4.462, 19.974], [7.612, 5.646, 7.663], [3.888, 6.282, 10.692], [9.173, 5.46, 5.594], [9.347, 9.847, 12.035], [2.057, 3.175, 7.582], [10.387, 9.056, 6.001], [0.706, 9.781, 10.01], [5.102, 0.3, 5.987], [4.945, 5.081, 10.993], [5.566, 8.991, 8.336], [1.428, 4.582, 9.927], [1.339, 8.416, 10.513], [8.6, 3.402, 11.159], [7.103, 7.134, 5.504], [2.243, 2.753, 11.769], [1.957, 2.213, 5.168], [1.187, 4.058, 11.45], [1.336, 4.87, 5.684], [5.474, 9.563, 9.831], [1.535, 5.166, 12.543], [4.356, 3.658, 10.494], [0.567, 7.075, 10.053], [2.903, 1.626, 9.496], [6.826, 10.322, 11.719], [6.566, 0.278, 19.743], [8.297, 1.715, 20.181], [8.388, 9.667, 19.985], [1.315, 7.236, 22.337], [3.084, 6.984, 18.24], [8.168, 6.974, 20.052], [8.314, 5.87, 23.813], [10.065, 4.571, 23.442], [4.817, 1.987, 22.34], [4.817, 5.867, 23.81], [10.114, 5.584, 19.705], [8.417, 4.43, 19.797], [1.48, 2.96, 18.529], [6.031, 6.968, 15.927], [6.563, 9.819, 23.439], [6.567, 4.574, 23.44], [4.769, 8.449, 16.242], [8.371, 8.266, 18.431], [6.563, 8.347, 22.048], [10.308, 4.249, 17.873], [1.314, 1.985, 22.342], [1.292, 4.434, 19.965], [1.313, 8.676, 23.862], [8.313, 0.618, 23.817], [4.75, 8.211, 18.552], [10.037, 0.326, 19.812], [10.063, 9.821, 23.44], [3.066, 3.096, 22.056], [10.065, 3.097, 22.054], [8.312, 8.676, 23.86], [4.818, 3.427, 23.867], [6.242, 3.345, 14.525], [9.809, 9.722, 17.832], [4.843, 1.665, 20.208], [1.308, 6.947, 20.204], [4.811, 0.618, 23.812], [10.065, 8.346, 22.05], [3.065, 8.348, 22.05], [6.636, 4.137, 18.069], [8.314, 7.235, 22.335], [3.082, 5.557, 19.704], [1.372, 5.356, 15.681], [4.814, 7.235, 22.336], [3.066, 4.571, 23.442], [1.353, 1.743, 20.233], [1.315, 5.866, 23.811], [3.119, 9.537, 17.86], [6.55, 5.5, 19.656], [10.037, 6.988, 18.252], [3.045, 4.192, 18.148], [10.186, 0.841, 16.483], [4.71, 9.681, 19.938], [8.316, 3.428, 23.867], [9.384, 0.603, 14.698], [10.062, 5.818, 21.855], [6.566, 9.228, 18.299], [8.315, 1.984, 22.342], [3.682, 0.774, 15.407], [1.314, 3.425, 23.87], [3.057, 0.569, 21.856], [4.858, 6.981, 20.192], [3.065, 5.82, 21.856], [10.06, 0.569, 21.857], [3.047, 0.371, 19.767], [4.814, 8.675, 23.863], [6.562, 0.569, 21.856], [8.212, 2.913, 18.375], [6.093, 6.671, 17.952], [1.312, 0.616, 23.814], [6.566, 5.819, 21.852], [6.567, 3.098, 22.053], [3.063, 9.822, 23.44], [10.104, 1.726, 18.366], [4.275, 9.363, 12.219], [10.427, 9.541, 13.7], [4.84, 2.941, 18.451], [9.894, 7.69, 14.45], [3.14, 9.679, 15.936], [10.463, 4.188, 15.88], [8.857, 2.633, 16.319], [8.24, 2.751, 14.077], [2.616, 5.904, 14.138], [1.235, 9.951, 15.893], [1.16, 2.358, 16.358], [9.025, 5.307, 15.339], [2.946, 8.355, 14.289], [0.086, 3.198, 14.245], [2.134, 2.148, 14.292], [3.519, 3.734, 14.16], [6.667, 1.556, 18.203], [1.284, 8.157, 18.422], [3.036, 1.635, 18.256], [5.143, 5.019, 12.588], [1.284, 9.74, 19.799]]}, "structure_after_r2SCAN": {"cell_angstrom": [10.5, 10.5, 29.0], "elements": "O O O O O O O O O O Si O O Si O Si O Si Si Si O O Si O Si Si O O O O O O O O O Si Si Si Si O O O O Si Si Si Si O O O O O O Si O Si Si Si O Si Si O O O Si O O O O O O O Hf O O Hf O O O Hf Hf O Hf O Hf Hf Hf Hf O Hf O O Hf O O O Hf Hf Hf O O O O O O O O O O O O Hf Hf O Hf Hf O O O Hf O O Hf O O O O O Hf O O O O O O Hf O O Hf O O O O Hf O O Lu Lu O Nb Nb O Lu Lu O O O O O Lu O O Lu O O O", "tags": "0000001010011001100101110011100000010111111100110101001010111010101111111112112222111122112121221122222111122212112212111111212121221221221122221111111111111111111111", "positions_angstrom": [[5.554, 1.892, 6.106], [6.562, 4.452, 5.598], [10.26, 9.547, 7.544], [0.335, 1.472, 8.662], [4.855, 10.169, 7.471], [3.696, 0.195, 5.13], [10.231, 3.523, 11.228], [0.95, 10.071, 5.217], [1.638, 8.479, 12.106], [6.982, 8.707, 7.572], [5.445, 3.518, 6.401], [4.861, 5.766, 14.987], [4.57, 1.242, 11.366], [2.313, 3.588, 6.034], [0.058, 5.784, 7.809], [3.514, 7.13, 9.33], [8.074, 7.798, 16.316], [0.138, 5.9, 6.195], [1.889, 1.726, 8.266], [5.105, 4.39, 14.06], [4.656, 7.613, 8.376], [2.497, 6.337, 8.365], [8.682, 7.106, 14.925], [8.034, 3.822, 9.617], [2.177, 0.62, 5.59], [10.296, 10.442, 8.872], [7.995, 4.118, 12.397], [2.087, 0.246, 13.156], [8.38, 1.831, 11.481], [8.821, 9.131, 5.513], [3.919, 3.954, 5.943], [5.776, 3.847, 7.99], [0.394, 7.495, 5.845], [2.238, 0.575, 7.199], [6.264, 9.827, 5.33], [5.306, 10.283, 11.252], [7.304, 8.705, 5.958], [2.844, 9.348, 12.859], [1.09, 5.89, 9.03], [7.242, 7.107, 14.166], [8.783, 0.059, 9.543], [6.185, 5.521, 10.0], [2.812, 8.476, 9.85], [3.534, 2.343, 10.786], [7.601, 5.665, 6.041], [6.919, 4.729, 8.794], [8.357, 0.234, 11.135], [4.856, 4.678, 19.822], [7.612, 5.646, 7.663], [3.877, 6.288, 10.662], [9.173, 5.46, 5.594], [9.365, 9.882, 11.995], [2.057, 3.175, 7.582], [10.387, 9.056, 6.001], [0.717, 9.794, 10.002], [5.102, 0.3, 5.987], [4.954, 5.109, 10.968], [5.566, 8.991, 8.336], [1.475, 4.6, 9.897], [1.345, 8.428, 10.496], [8.615, 3.43, 11.117], [7.103, 7.134, 5.504], [2.256, 2.799, 11.754], [1.957, 2.213, 5.168], [1.203, 4.106, 11.425], [1.336, 4.87, 5.684], [5.504, 9.577, 9.821], [1.574, 5.22, 12.497], [4.38, 3.674, 10.487], [0.573, 7.085, 10.04], [2.904, 1.639, 9.494], [6.842, 10.385, 11.701], [6.582, 0.488, 19.602], [8.315, 1.923, 20.038], [8.414, 9.87, 19.848], [1.334, 7.444, 22.193], [3.11, 7.197, 18.094], [8.187, 7.179, 19.921], [8.333, 6.078, 23.669], [10.084, 4.778, 23.298], [4.836, 2.194, 22.196], [4.836, 6.075, 23.665], [10.125, 5.784, 19.569], [8.436, 4.632, 19.674], [1.495, 3.17, 18.378], [6.071, 7.179, 15.796], [6.582, 10.027, 23.295], [6.586, 4.782, 23.296], [4.816, 8.666, 16.094], [8.382, 8.469, 18.309], [6.582, 8.555, 21.903], [10.291, 4.43, 17.728], [1.333, 2.193, 22.197], [1.302, 4.644, 19.812], [1.332, 8.884, 23.718], [8.332, 0.825, 23.672], [4.783, 8.424, 18.421], [10.058, 0.526, 19.684], [10.082, 10.029, 23.296], [3.085, 3.304, 21.912], [10.084, 3.305, 21.91], [8.331, 8.884, 23.715], [4.837, 3.635, 23.722], [6.242, 3.385, 14.48], [9.843, 9.91, 17.698], [4.861, 1.876, 20.06], [1.328, 7.152, 20.058], [4.83, 0.825, 23.668], [10.084, 8.554, 21.906], [3.084, 8.556, 21.906], [6.667, 4.358, 17.931], [8.333, 7.443, 22.191], [3.095, 5.768, 19.558], [1.371, 5.451, 15.518], [4.833, 7.443, 22.191], [3.085, 4.778, 23.298], [1.374, 1.962, 20.083], [1.334, 6.074, 23.666], [3.142, 9.75, 17.731], [6.57, 5.711, 19.525], [10.047, 7.192, 18.118], [3.052, 4.411, 18.0], [10.194, 1.015, 16.376], [4.723, 9.891, 19.798], [8.335, 3.636, 23.722], [9.328, 0.698, 14.618], [10.081, 6.026, 21.71], [6.587, 9.455, 18.166], [8.334, 2.192, 22.198], [3.734, 0.954, 15.259], [1.333, 3.632, 23.725], [3.076, 0.777, 21.711], [4.886, 7.192, 20.042], [3.084, 6.028, 21.712], [10.079, 0.776, 21.712], [3.07, 0.591, 19.631], [4.833, 8.883, 23.719], [6.581, 0.777, 21.712], [8.232, 3.121, 18.257], [6.155, 6.9, 17.817], [1.331, 0.824, 23.67], [6.585, 6.027, 21.708], [6.586, 3.306, 21.908], [3.082, 10.03, 23.296], [10.122, 1.922, 18.234], [4.311, 9.367, 12.185], [10.497, 9.691, 13.651], [4.86, 3.156, 18.305], [9.961, 7.84, 14.359], [3.181, 9.872, 15.827], [10.419, 4.335, 15.73], [8.861, 2.79, 16.19], [8.236, 2.717, 14.003], [2.683, 6.008, 14.056], [1.261, 10.201, 15.732], [1.163, 2.535, 16.236], [9.016, 5.52, 15.269], [2.938, 8.474, 14.254], [0.039, 3.289, 14.123], [2.148, 2.268, 14.21], [3.546, 3.851, 14.137], [6.694, 1.761, 18.059], [1.298, 8.363, 18.302], [3.053, 1.843, 18.104], [5.167, 5.086, 12.556], [1.31, 9.958, 19.661]]}, "run_times": ["melt and quench of 2 cells with the learned potential PET-MAD, 64 runs (166 atoms): 3,004 to 6,030 s each on 4 vCPUs (AMD EPYC).", "r²SCAN relaxation, 127 runs (166 atoms): 113 to 1,209 s each on 16 vCPUs (AMD EPYC, Intel Xeon).", "HSE06 single point, 4 runs (166 atoms): 428 to 587 s each on 16 vCPUs (AMD EPYC)."]}